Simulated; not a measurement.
{"material": "amorphous Al₈₅Si₁₀Ta₅ oxide", "family": "amorphous high-κ oxides", "design": {"base": "Al", "second": "Ta", "second_percent": 5, "third": "Si", "third_percent": 10, "fourth": null, "fourth_percent": 0, "nitrogen": 0}, "nominal_atomic_percent": {"Al": 32.69, "O": 61.54, "Si": 3.85, "Ta": 1.92}, "method": "One cell of this glass, which learned potentials quenched from the melt and DFT then relaxed. One cell's values scatter about the glass's. Springs kept the hot anions from pairing. So fast a quench leaves more disorder than a real glass has, and the composition may really crystallise or unmix. VASP then calculated the cells in r²SCAN+rVV10 at one k-point, without spin. A cell counts as relaxed if no force is over 0.15 eV/Å. A learned potential proposes how the ions follow a strain or a field, and directions in which it slides are pinned. That can leave one cell's modulus a fifth too high. The moduli are Voigt's averages, an upper bound. Neighbours are counted within 1.32 times the cation's usual distance to its three nearest anions, and their means are over the cations. The mean bond length averages each kind of bond's median. The formation energy is from the elements' crystals and molecules, whose runs had their own cutoff and k-meshes, with no correction. The electrons' responses are plain r²SCAN's. The spectrum is of independent electrons on a finer mesh, with the empty bands raised by HSE06's shift. Tauc's line is fitted where α is 30,000 to 200,000 per cm, and no gap is given where it ends well below the cells' lowest transitions. The index is at 633 nm, from ε∞ in a finite field, with that spectrum's dispersion.", "check_against_measurements": {"summary": "Against measurements on dense films and bulk glasses of oxides and oxynitrides, this method's mean error, and its root-mean-square error in a change, were: density 1% low and 5% (45 cases); Young's modulus 18% low and 21% (29 cases); index 1% high and 3% (34 cases); dielectric constant κ 3% low and 37% (76 cases); Tauc gap 13% low and 23% (31 cases, and 1 with no value). Over amorphous materials of all sorts, they were 1% high and 2% for 50 bond lengths, and 1% high and 13% for 53 coordination numbers. No formation energy or thermal conductivity was compared.", "properties": {"density": {"bar": "met", "least_change_taken_as_resolved": "12%"}, "Young's modulus": {"bar": "missed, with an error in a change of 21% (23% among films), against a bar of 11% and 64% for predicting no change", "least_change_taken_as_resolved": "26%"}, "refractive index": {"bar": "missed, with an error in a change of 4.1% among films, against a bar of 3.5% and 19% for predicting no change", "least_change_taken_as_resolved": "7%"}, "dielectric constant κ": {"bar": "missed, with an error in a change of 37% (45% among films), against a bar of 15% and 90% for predicting no change", "least_change_taken_as_resolved": "57%"}, "Tauc gap": {"bar": "missed, with an error in a change of 23%, against a bar of 9% and 39% for predicting no change", "least_change_taken_as_resolved": "26%"}, "mean bond length": {"bar": "missed, with an error in a change of 2.7% among films, against a bar of 2% and 22% for predicting no change", "least_change_taken_as_resolved": "4%"}, "mean coordination number": {"bar": "missed, with an error in a change of 13% (15% among films), against a bar of 10% and 69% for predicting no change", "least_change_taken_as_resolved": "17%"}}}, "atoms_in_the_cell": {"Al": 32, "O": 61, "Si": 4, "Ta": 2}, "density_g_per_cm3": 3.549, "youngs_modulus_gpa": 139.871, "mean_coordination": 4.658, "mean_bond_length_angstrom": 1.804, "formation_energy_ev_per_atom": -3.184, "static_dielectric_constant": 10.598, "refractive_index": 1.699, "tauc_gap_ev": 4.735, "bulk_modulus_gpa": 99.603, "shear_modulus_gpa": 55.243, "electronic_dielectric_constant": 2.839, "hse06_gap_between_levels_at_gamma_ev": 4.927, "failures": [], "structure_from_the_learned_potential": {"cubic_cell_side_angstrom": 10.276, "positions_angstrom": {"Al": [[0.78, 8.496, 3.012], [7.182, 2.029, 7.627], [1.043, 5.411, 5.993], [8.728, 4.391, 1.907], [3.646, 6.43, 2.093], [4.944, 9.867, 8.003], [3.802, 7.35, 6.34], [9.812, 3.502, 4.905], [7.764, 4.786, 7.106], [6.195, 6.29, 4.941], [2.215, 7.43, 9.267], [7.034, 5.313, 10.103], [0.546, 6.487, 1.372], [7.966, 7.431, 2.175], [4.3, 8.956, 0.86], [6.941, 8.454, 9.147], [1.158, 3.381, 0.992], [2.387, 2.872, 6.316], [1.177, 8.317, 6.405], [6.75, 9.855, 5.826], [9.64, 1.552, 2.973], [4.878, 8.861, 3.735], [4.678, 6.495, 8.712], [1.473, 0.579, 1.182], [5.778, 1.054, 0.022], [8.549, 2.153, 0.158], [10.034, 3.33, 8.045], [9.316, 0.41, 5.722], [4.71, 4.118, 7.179], [2.042, 4.467, 8.85], [9.498, 6.856, 8.722], [3.867, 1.487, 2.144]], "O": [[4.996, 7.613, 5.006], [6.215, 6.861, 9.526], [10.037, 1.655, 4.71], [3.699, 10.209, 3.805], [9.904, 5.585, 4.871], [1.551, 8.611, 8.193], [4.883, 5.879, 6.932], [3.47, 7.534, 0.208], [3.932, 3.659, 5.592], [6.604, 9.119, 7.522], [0.417, 8.187, 4.696], [4.231, 8.099, 7.921], [8.973, 3.434, 3.35], [2.943, 5.973, 8.648], [8.155, 0.759, 3.076], [8.998, 3.672, 6.512], [3.164, 3.478, 7.852], [5.835, 4.772, 4.277], [7.428, 0.925, 0.619], [2.149, 6.713, 6.123], [9.941, 2.157, 1.294], [5.465, 9.494, 9.848], [5.887, 1.282, 8.527], [4.863, 5.239, 1.362], [2.745, 4.239, 0.312], [3.13, 10.236, 1.167], [2.562, 1.226, 5.877], [0.215, 4.801, 1.653], [0.569, 10.174, 2.534], [7.206, 8.844, 1.655], [7.877, 5.911, 1.356], [3.343, 0.375, 8.382], [2.116, 2.12, 1.806], [8.408, 9.122, 5.4], [7.54, 7.022, 3.868], [0.647, 6.738, 9.899], [0.71, 4.892, 7.652], [0.939, 2.135, 7.448], [7.727, 1.047, 6.281], [0.65, 3.521, 9.596], [7.506, 6.241, 6.172], [4.627, 7.936, 2.317], [8.63, 2.301, 8.671], [6.359, 9.72, 3.973], [0.855, 0.463, 9.821], [4.977, 0.083, 6.154], [2.832, 8.954, 5.851], [8.328, 5.376, 8.702], [9.716, 7.567, 2.262], [0.326, 9.964, 6.668], [1.898, 7.254, 2.254], [5.233, 4.574, 9.293], [3.395, 5.338, 3.492], [1.282, 3.804, 5.296], [4.688, 2.447, 0.573], [5.419, 0.43, 1.847], [7.762, 3.698, 0.563], [9.876, 7.25, 6.976], [8.592, 8.128, 9.407], [4.349, 2.756, 3.227], [6.448, 3.608, 7.17]], "Si": [[6.962, 0.002, 2.374], [3.513, 0.087, 5.406], [4.388, 4.054, 0.377], [4.353, 4.129, 4.04]], "Ta": [[8.985, 7.26, 5.219], [1.532, 0.392, 8.112]]}}, "structure_relaxed_by_dft": {"cubic_cell_side_angstrom": 10.267, "positions_angstrom": {"Al": [[0.79, 8.492, 3.018], [7.176, 2.027, 7.616], [1.041, 5.41, 5.982], [8.712, 4.381, 1.909], [3.651, 6.419, 2.072], [4.942, 9.861, 7.991], [3.788, 7.359, 6.336], [9.804, 3.5, 4.9], [7.764, 4.785, 7.115], [6.169, 6.279, 4.989], [2.211, 7.414, 9.27], [7.026, 5.309, 10.107], [0.534, 6.481, 1.384], [7.946, 7.421, 2.192], [4.296, 8.947, 0.863], [6.94, 8.456, 9.144], [1.159, 3.381, 0.996], [2.383, 2.874, 6.31], [1.166, 8.309, 6.403], [6.743, 9.847, 5.814], [9.636, 1.553, 2.977], [4.882, 8.846, 3.727], [4.68, 6.494, 8.694], [1.464, 0.584, 1.184], [5.763, 1.052, 0.018], [8.542, 2.145, 0.157], [10.031, 3.325, 8.038], [9.306, 0.413, 5.72], [4.713, 4.113, 7.186], [2.042, 4.463, 8.843], [9.489, 6.861, 8.717], [3.861, 1.47, 2.153]], "O": [[4.985, 7.613, 5.007], [6.215, 6.857, 9.512], [10.032, 1.655, 4.713], [3.694, 10.189, 3.788], [9.901, 5.584, 4.853], [1.552, 8.596, 8.193], [4.892, 5.879, 6.907], [3.476, 7.516, 0.211], [3.931, 3.663, 5.593], [6.603, 9.114, 7.514], [0.426, 8.186, 4.7], [4.233, 8.096, 7.912], [8.966, 3.427, 3.349], [2.945, 5.969, 8.636], [8.151, 0.759, 3.068], [8.998, 3.679, 6.508], [3.164, 3.471, 7.85], [5.836, 4.772, 4.277], [7.416, 0.92, 0.622], [2.147, 6.71, 6.118], [9.933, 2.154, 1.294], [5.456, 9.485, 9.835], [5.883, 1.278, 8.516], [4.889, 5.236, 1.34], [2.743, 4.246, 0.319], [3.114, 10.22, 1.156], [2.56, 1.243, 5.835], [0.207, 4.794, 1.655], [0.566, 10.17, 2.54], [7.193, 8.829, 1.648], [7.877, 5.906, 1.361], [3.341, 0.377, 8.366], [2.121, 2.122, 1.808], [8.404, 9.121, 5.39], [7.506, 7.013, 3.884], [0.638, 6.731, 9.901], [0.719, 4.884, 7.642], [0.945, 2.133, 7.435], [7.718, 1.049, 6.27], [0.654, 3.516, 9.589], [7.508, 6.242, 6.187], [4.628, 7.922, 2.312], [8.622, 2.302, 8.662], [6.354, 9.719, 3.968], [0.836, 0.472, 9.819], [4.971, 0.083, 6.143], [2.82, 8.959, 5.859], [8.33, 5.378, 8.708], [9.7, 7.554, 2.3], [0.318, 9.954, 6.669], [1.895, 7.248, 2.25], [5.225, 4.568, 9.261], [3.397, 5.313, 3.457], [1.281, 3.805, 5.286], [4.682, 2.441, 0.567], [5.402, 0.416, 1.837], [7.748, 3.689, 0.561], [9.868, 7.241, 6.968], [8.595, 8.145, 9.399], [4.368, 2.736, 3.228], [6.449, 3.606, 7.162]], "Si": [[6.958, 0.007, 2.357], [3.504, 0.093, 5.391], [4.39, 4.048, 0.365], [4.36, 4.115, 4.036]], "Ta": [[8.976, 7.254, 5.196], [1.525, 0.385, 8.111]]}}, "run_times": ["melt and quench on the learned potential PET-MAD-S 1.6 (with VASP's single points, to correct its pressure), 6 runs (99 to 104 atoms): 5,189 to 5,403 s each on 4 vCPUs (AMD EPYC).", "r²SCAN+rVV10 relaxation in VASP, 6 runs (99 to 104 atoms): 254 to 345 s each on 16 vCPUs (AMD EPYC).", "r²SCAN response to a field in VASP, 4 runs (99 to 101 atoms): 646 to 977 s each on 16 vCPUs (AMD EPYC).", "r²SCAN+rVV10 force constants in VASP, 4 runs (99 to 101 atoms): 448 to 662 s each on 16 vCPUs (AMD EPYC, Intel Xeon).", "r²SCAN+rVV10 elastic constants in VASP, 6 runs (99 to 104 atoms): 568 to 913 s each on 16 vCPUs (AMD EPYC, Intel Xeon).", "HSE06 levels in VASP, 4 runs (99 to 101 atoms): 124 to 155 s each on 16 vCPUs (AMD EPYC, Intel Xeon).", "r²SCAN optical spectrum in VASP, 4 runs (99 to 101 atoms): 341 to 500 s each on 16 vCPUs (AMD EPYC)."]}